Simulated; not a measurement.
{"material": "amorphous Ga₀.₇Zr₀.₃O₁.₆₅ on Ge", "family": "amorphous insulators on silicon, germanium and other cubic channels", "design": {"channel": "Ge", "host": "Ga", "guest": "Zr", "share": 0.3, "nitrogen": 0}, "what": "one cell of amorphous Ga₀.₇Zr₀.₃O₁.₆₅", "formula": "Ga30Zr13O71", "method": "Quenched from the melt with the learned potential PET-MAD, which also gave the vibrations, and relaxed with its cell in r²SCAN (our DFT code). The gap with vibrations is from one snapshot, so its difference from the gap at rest is noisy. A gap is at Γ. It passes over one filled level for every 20 anions, and up to as many empty ones that are spread over fewer than ten atoms. The optical permittivity is from r²SCAN in VASP.", "check_against_measurements": {"summary": "This method failed its check, against internal photoemission from one group on 12 channels and photoemission from seven groups on silicon. Between channels, a change in the insulator's conduction edge over the channel's valence edge was 0.68 eV off (root mean square), where 0.5 was allowed and predicting no change gives 0.70. A change of insulator was 0.69 eV off for electrons, against 0.64, and 0.87 for holes, against 0.92. Without silica, both were about twice as far off as predicting no change. Against internal photoemission, the conduction edges of insulators other than silica lay 0.5 eV too low on silicon, on average, and 0.5 eV too high on germanium. Barriers for holes were 0.7 eV too high on average, and Al₂O₃'s and HfO₂'s on silicon 0.9 to 2.3 eV too high. Nine of the alloy channels weren't compared, SiGe among them. The channel's gap, which the barrier for electrons subtracts, is unchecked, as are the density, the permittivity and the bonds.", "properties": {}}, "caveats": ["By our own rule, a cell is partly crystallised if its cations' strongest Bragg peak is over half a perfect crystal's. Glassy ones have 0.15 to 0.4 of it, and some lie between.", "The hybrid's gaps of these glasses can miss those of real films by about 2 eV either way. Silica's is 9.9 eV against a measured 8.9 (Afanas'ev and Stesmans, 2000)."], "quench_ps": 13.8, "partly_crystallised": false, "density_g_cm3": 5.043, "optical_permittivity_zz": 3.652, "gap_ev": {"r2scan": 3.643, "hse06": 4.741, "dielectric_dependent_pbe0": 5.716, "dielectric_dependent_pbe0_with_vibrations": 5.46}, "cations": {"Ga": {"anions_around": 4.567, "median_bond_angstrom": 1.89}, "Zr": {"anions_around": 6.077, "median_bond_angstrom": 2.121}}, "largest_force_left_ev_angstrom": 0.015, "structure_from_learned_potential": {"lattice_angstrom": [[11.346, 0.0, 0.0], [0.0, 11.346, 0.0], [0.0, 0.0, 11.346]], "sites_fractional": [["Zr", 0.8147, 0.1027, 0.1103], ["Ga", 0.8464, 0.0719, 0.4077], ["Ga", 0.7079, 0.4865, 0.5367], ["Ga", 0.3854, 0.4182, 0.3197], ["Ga", 0.9, 0.2242, 0.8561], ["O", 0.3914, 0.1657, 0.5073], ["O", 0.9248, 0.8597, 0.5254], ["O", 0.6761, 0.4025, 0.2111], ["Ga", 0.3796, 0.2338, 0.0935], ["O", 0.4804, 0.5579, 0.0144], ["O", 0.0098, 0.1754, 0.1572], ["O", 0.7561, 0.5591, 0.3928], ["Ga", 0.9132, 0.4904, 0.3817], ["O", 0.6151, 0.7452, 0.3795], ["O", 0.3047, 0.4825, 0.1827], ["O", 0.2355, 0.4316, 0.8975], ["O", 0.5177, 0.9612, 0.2734], ["O", 0.2241, 0.6348, 0.3531], ["O", 0.8556, 0.1324, 0.5607], ["Ga", 0.9396, 0.535, 0.7178], ["O", 0.3865, 0.6246, 0.5601], ["Ga", 0.607, 0.5507, 0.899], ["Ga", 0.0905, 0.8631, 0.5067], ["Ga", 0.081, 0.2565, 0.0376], ["O", 0.6417, 0.1711, 0.0992], ["O", 0.0934, 0.5096, 0.6701], ["Zr", 0.1446, 0.3622, 0.7545], ["O", 0.3198, 0.8144, 0.1492], ["O", 0.9606, 0.3433, 0.442], ["Ga", 0.9531, 0.2609, 0.2962], ["O", 0.785, 0.7606, 0.2428], ["Zr", 0.1847, 0.7909, 0.0072], ["Ga", 0.8737, 0.3009, 0.5777], ["O", 0.5458, 0.09, 0.8708], ["O", 0.4836, 0.5544, 0.2829], ["O", 0.4995, 0.8174, 0.7083], ["O", 0.2512, 0.0397, 0.2656], ["Zr", 0.6588, 0.5749, 0.2355], ["O", 0.0579, 0.003, 0.7575], ["Zr", 0.5924, 0.2649, 0.846], ["O", 0.1885, 0.9898, 0.5358], ["Ga", 0.372, 0.9626, 0.1998], ["O", 0.0032, 0.1047, 0.369], ["Ga", 0.8712, 0.6838, 0.8974], ["Ga", 0.3926, 0.4535, 0.916], ["O", 0.7137, 0.7671, 0.5759], ["O", 0.9212, 0.4152, 0.2346], ["O", 0.6111, 0.0795, 0.5879], ["O", 0.7545, 0.1981, 0.7815], ["Ga", 0.5625, 0.038, 0.0289], ["Ga", 0.0935, 0.7037, 0.2995], ["O", 0.8816, 0.0717, 0.9469], ["O", 0.6913, 0.6851, 0.886], ["O", 0.0691, 0.2305, 0.8797], ["O", 0.8124, 0.9468, 0.7557], ["O", 0.6837, 0.4101, 0.9171], ["Ga", 0.3528, 0.0139, 0.5451], ["Zr", 0.4329, 0.9293, 0.8188], ["O", 0.2918, 0.8558, 0.8881], ["O", 0.229, 0.2847, 0.0892], ["O", 0.4814, 0.5122, 0.7956], ["O", 0.5306, 0.8826, 0.9627], ["O", 0.0423, 0.7251, 0.1471], ["O", 0.0967, 0.9542, 0.043], ["O", 0.7134, 0.3269, 0.5346], ["Zr", 0.2211, 0.58, 0.5258], ["O", 0.949, 0.3265, 0.724], ["O", 0.0813, 0.8625, 0.3421], ["Ga", 0.6602, 0.7964, 0.0039], ["Ga", 0.8388, 0.8226, 0.6624], ["Ga", 0.7481, 0.074, 0.6745], ["O", 0.471, 0.3816, 0.4803], ["O", 0.5982, 0.1724, 0.3812], ["O", 0.2427, 0.6246, 0.0335], ["O", 0.4085, 0.0716, 0.079], ["O", 0.4481, 0.3046, 0.9585], ["O", 0.7712, 0.5863, 0.0941], ["Ga", 0.9032, 0.8075, 0.1422], ["Zr", 0.9828, 0.9397, 0.8944], ["Ga", 0.1958, 0.4646, 0.0645], ["Zr", 0.8045, 0.7572, 0.4212], ["O", 0.3307, 0.0339, 0.7098], ["O", 0.2999, 0.4175, 0.6518], ["O", 0.1479, 0.7291, 0.567], ["Zr", 0.8581, 0.4417, 0.0529], ["O", 0.6883, 0.9484, 0.1058], ["O", 0.0432, 0.4198, 0.0466], ["O", 0.8976, 0.6953, 0.7353], ["O", 0.8517, 0.2709, 0.0118], ["O", 0.8357, 0.8144, 0.9919], ["O", 0.7369, 0.9496, 0.392], ["Ga", 0.3009, 0.2976, 0.5311], ["Ga", 0.6114, 0.2566, 0.2413], ["Ga", 0.5605, 0.2417, 0.5313], ["Zr", 0.5285, 0.7405, 0.5545], ["O", 0.4628, 0.9111, 0.4908], ["O", 0.5769, 0.7277, 0.14], ["O", 0.9072, 0.9637, 0.1864], ["O", 0.5936, 0.568, 0.6025], ["O", 0.8626, 0.4954, 0.5829], ["O", 0.1783, 0.2287, 0.6377], ["O", 0.5294, 0.306, 0.69], ["Ga", 0.6335, 0.8511, 0.2433], ["Ga", 0.1726, 0.0723, 0.679], ["O", 0.907, 0.5253, 0.8845], ["O", 0.0364, 0.767, 0.9072], ["Ga", 0.4618, 0.468, 0.6341], ["Zr", 0.3902, 0.6408, 0.1497], ["Ga", 0.5818, 0.0149, 0.427], ["Zr", 0.0851, 0.0134, 0.2348], ["O", 0.2494, 0.4033, 0.4182], ["O", 0.9638, 0.6446, 0.3857], ["O", 0.4476, 0.2905, 0.2302], ["O", 0.8064, 0.1802, 0.2805]]}, "structure_after_r2scan": {"lattice_angstrom": [[11.447, -0.201, -0.019], [-0.201, 11.19, 0.135], [-0.019, 0.135, 11.351]], "sites_fractional": [["Zr", 0.8174, 0.1031, 0.1155], ["Ga", 0.852, 0.0728, 0.4134], ["Ga", 0.7003, 0.4856, 0.5386], ["Ga", 0.3943, 0.414, 0.3193], ["Ga", 0.8909, 0.2288, 0.8618], ["O", 0.39, 0.1697, 0.5063], ["O", 0.9259, 0.8633, 0.5306], ["O", 0.698, 0.405, 0.1908], ["Ga", 0.3846, 0.2323, 0.0884], ["O", 0.479, 0.5562, 0.998], ["O", 0.0108, 0.1799, 0.1606], ["O", 0.7502, 0.5551, 0.3923], ["Ga", 0.9101, 0.4939, 0.4009], ["O", 0.6141, 0.7488, 0.383], ["O", 0.3101, 0.4888, 0.1887], ["O", 0.23, 0.4274, 0.8951], ["O", 0.5214, 0.9597, 0.2705], ["O", 0.194, 0.6135, 0.364], ["O", 0.853, 0.13, 0.5652], ["Ga", 0.9364, 0.5336, 0.7239], ["O", 0.3885, 0.6229, 0.5463], ["Ga", 0.5936, 0.5584, 0.8703], ["Ga", 0.0892, 0.8621, 0.5107], ["Ga", 0.0885, 0.2538, 0.0375], ["O", 0.6462, 0.1684, 0.0999], ["O", 0.0889, 0.5099, 0.6719], ["Zr", 0.1387, 0.3588, 0.7538], ["O", 0.326, 0.8079, 0.1543], ["O", 0.9609, 0.3439, 0.4544], ["Ga", 0.962, 0.2656, 0.3054], ["O", 0.7814, 0.7587, 0.2468], ["Zr", 0.1839, 0.79, 0.0134], ["Ga", 0.8671, 0.2984, 0.5844], ["O", 0.5439, 0.0851, 0.8694], ["O", 0.4992, 0.551, 0.267], ["O", 0.4957, 0.8154, 0.7088], ["O", 0.2532, 0.0365, 0.2626], ["Zr", 0.6705, 0.5772, 0.228], ["O", 0.0575, 0.9912, 0.7595], ["Zr", 0.5865, 0.2654, 0.8315], ["O", 0.1911, 0.9905, 0.536], ["Ga", 0.3733, 0.9597, 0.2027], ["O", 0.008, 0.1074, 0.3731], ["Ga", 0.8622, 0.674, 0.9076], ["Ga", 0.387, 0.4495, 0.9036], ["O", 0.7139, 0.7708, 0.5809], ["O", 0.9326, 0.425, 0.2504], ["O", 0.6076, 0.0797, 0.5852], ["O", 0.7491, 0.1979, 0.7798], ["Ga", 0.5629, 0.0367, 0.0291], ["Ga", 0.0834, 0.7038, 0.306], ["O", 0.8808, 0.0752, 0.9516], ["O", 0.6902, 0.6882, 0.8835], ["O", 0.0628, 0.2305, 0.8822], ["O", 0.8063, 0.9463, 0.7598], ["O", 0.6655, 0.4173, 0.8803], ["Ga", 0.3553, 0.0126, 0.5455], ["Zr", 0.4336, 0.9264, 0.8198], ["O", 0.2902, 0.8586, 0.8938], ["O", 0.2361, 0.2833, 0.0897], ["O", 0.4593, 0.5247, 0.7794], ["O", 0.5288, 0.8774, 0.9654], ["O", 0.0403, 0.7248, 0.1521], ["O", 0.1022, 0.9607, 0.0473], ["O", 0.7113, 0.3245, 0.5405], ["Zr", 0.2167, 0.5802, 0.5331], ["O", 0.944, 0.3296, 0.728], ["O", 0.0832, 0.864, 0.3462], ["Ga", 0.6643, 0.802, 0.998], ["Ga", 0.8404, 0.8234, 0.6698], ["Ga", 0.7408, 0.0709, 0.6767], ["O", 0.4879, 0.394, 0.4677], ["O", 0.5971, 0.1774, 0.3757], ["O", 0.2474, 0.6245, 0.0291], ["O", 0.4113, 0.0695, 0.0785], ["O", 0.4441, 0.3007, 0.9462], ["O", 0.7987, 0.5994, 0.0891], ["Ga", 0.8996, 0.7989, 0.1421], ["Zr", 0.9843, 0.9422, 0.9054], ["Ga", 0.2037, 0.4639, 0.0694], ["Zr", 0.8003, 0.7612, 0.427], ["O", 0.3333, 0.0321, 0.7096], ["O", 0.2914, 0.4151, 0.6415], ["O", 0.1556, 0.7329, 0.5741], ["Zr", 0.8736, 0.4422, 0.074], ["O", 0.6908, 0.948, 0.1039], ["O", 0.0513, 0.416, 0.0584], ["O", 0.8967, 0.6947, 0.745], ["O", 0.8446, 0.2792, 0.0119], ["O", 0.8375, 0.8181, 0.9895], ["O", 0.7383, 0.9523, 0.3925], ["Ga", 0.2843, 0.2861, 0.5308], ["Ga", 0.6179, 0.261, 0.2329], ["Ga", 0.5551, 0.2442, 0.5242], ["Zr", 0.5291, 0.7423, 0.5554], ["O", 0.4609, 0.9119, 0.4881], ["O", 0.5867, 0.7242, 0.1343], ["O", 0.9105, 0.9591, 0.1856], ["O", 0.5951, 0.5704, 0.6089], ["O", 0.8576, 0.5019, 0.5845], ["O", 0.1709, 0.2207, 0.6424], ["O", 0.5162, 0.3082, 0.6798], ["Ga", 0.6336, 0.8499, 0.2424], ["Ga", 0.1753, 0.0609, 0.683], ["O", 0.9088, 0.5185, 0.8912], ["O", 0.0368, 0.7695, 0.9176], ["Ga", 0.4555, 0.469, 0.621], ["Zr", 0.4039, 0.6399, 0.1348], ["Ga", 0.5843, 0.0165, 0.4234], ["Zr", 0.086, 0.0165, 0.2359], ["O", 0.256, 0.3856, 0.4079], ["O", 0.9524, 0.6544, 0.3959], ["O", 0.4584, 0.2968, 0.2184], ["O", 0.814, 0.1829, 0.2836]]}, "run_times": ["r²SCAN and HSE06 on the channel's crystal in our DFT code (8 atoms): 44 s on 16 vCPUs (Intel Xeon).", "melt, quench and vibrations of the glass with PET-MAD, 6 runs (114 atoms): 2,698 to 2,878 s each on 4 vCPUs (AMD EPYC).", "r²SCAN relaxation of the glass in our DFT code, 6 runs (114 atoms): 90 to 799 s each on 16 vCPUs (AMD EPYC, Intel Xeon).", "levels of the glass in our DFT code, once with HSE06 and twice with dielectric-dependent PBE0, 6 runs (114 atoms): 331 to 737 s each on 16 vCPUs (AMD EPYC, Intel Xeon).", "melt and quench of the insulator on the channel with PET-MAD, 10 runs (247 atoms): 568 to 1,208 s each on 16 vCPUs (AMD EPYC, Intel Xeon).", "r²SCAN relaxation of the stack in our DFT code, 10 runs (247 atoms): 283 to 828 s each on 16 vCPUs (Intel Xeon)."]}